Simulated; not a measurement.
{"formula": "Sc2FeRh", "space_group": "P4/mmm", "property": "optical response and colour of a metal", "method": {"name": "r²SCAN", "program": "dft", "known_error": "In our tests on 21 metals, its reflectance near 633 nm missed the measured one by 4 percentage points in the median, but by 19 to 28 in copper, TiN and AuAl₂, and in an earlier test by 38 in VN."}, "notes": ["The spectrum is that of independent particles, without local fields or spin–orbit coupling. The free electrons' damping isn't calculated, but taken as 0.1 eV. The transitions between bands are smeared by 0.1 eV, and their lifetimes, which would smooth peaks and dips, are left out.", "A reflectance is a flat surface's at normal incidence, and the colour is that of its mirror reflection in daylight. They and ε are means over polarisations. The film is free-standing and has that mean ε, and the sunlight is AM1.5G. The sphere is far smaller than the wavelength, and a value for a range is a mean over photon energy.", "These are the figures of the magnetic order that is given, and can change much with that order. The plasma energy and colour can be far off if the moments are false.", "The lowest plasmon is taken as the first energy at which ε₁ rises through zero with an ε₂ under 2, or under 5 if that zero is sharp. The strongest peak of energy loss can lie far higher. Over 8 eV ε₁ often grazes zero, so the plasmon can be many eV wide, and another zero could have counted. Its energy hasn't been tested against measurement.", "The remaining notes are on the crystal's structure and ground state.", "r²SCAN puts the magnetic metals Cr, Fe and Co too low in energy beside many of their compounds, so one that has been made can seem unstable, most of all where that element is among its competing phases.", "r²SCAN can give a metal moments that are too large, or that the real one lacks, and can choose the wrong order."], "values": {"unscreened_plasma_energy_of_free_electrons_eV": 4.47, "least_unscreened_plasma_energy_over_polarisations_eV": 4.32, "polarisation_of_plasmon_and_onset": "none, as they are those of the mean ε", "lowest_plasmon_eV": 12.55, "interband_onset_eV": null, "reflectance_percent": {"450 nm": 43, "550 nm": 51, "633 nm": 48, "650 nm": 49}, "permittivity_at_633_nm": {"ε1": 0.56, "ε2": 14}, "interband_ε2": {"0.5 eV": 53, "0.75 eV": 43, "1 eV": 36, "1.25 eV": 24, "1.5 eV": 17, "2 eV": 14, "3 eV": 10, "5 eV": 12}, "colour_CIELAB": {"L*": 76, "a*": -4, "b*": 6, "C*": 7}, "sunlight_absorbed_by_an_opaque_piece_percent": 42, "daylight_through_a_10_nm_film_percent": 29, "width_of_hyperbolic_range_eV": 0.0, "absorption_of_a_small_sphere_in_water_um2_per_um3": {"400 to 700 nm": 19, "700 to 1350 nm": 6.4}, "mean_interband_ε2_from_800_to_2500_nm": 33}, "structure": {"cell": {"a": 3.165, "c": 6.682}, "sites": [["Sc", "2g", 0, 0, 0.2552], ["Fe", "1c", 0.5, 0.5, 0], ["Rh", "1d", 0.5, 0.5, 0.5]], "relaxed_in": "r²SCAN", "starting_structure": "a calculated one from the Alexandria database"}, "ground_state": {"method": "r²SCAN", "program": "dft", "energy_above_hull_meV_per_atom": 123, "magnetic_order": "ferromagnetic"}, "notes_on_the_results": {"notes": ["The free electrons' plasma energy is 4.47 eV (4.3 across c and 4.7 along c). The mean ε₁ first rises through zero at 1.92 eV, but with an ε₂ of 14 that is too damped to count as a plasmon. The lowest zero that is sharp, or has little loss, is the plasmon at 12.55 eV.", "Up to 8 eV, the mean ε₂ of the transitions between bands has a local peak of 14 at 4.4 eV. It is already over 1 at 0.3 eV, the lowest energy that is looked at, so no onset is given. A clear window, in which it stays under 1 just above the plasmon, is looked for only where the plasmon lies under 5 eV.", "At 633 nm, by axis, ε is −1.7 + 13i across c and 5.1 + 15i along c. Depending on the polarisation, it reflects 50% across c and 45% along c, a contrast of 5 points.", "Between 0.5 and 5 eV, a small sphere of it in water absorbs with its most prominent peak at 3.44 eV, where its cross-section for each volume is 32 μm² per μm³ and ε is −1.2 + 7.8i for the polarisation that absorbs most. By 5 eV that cross-section has risen further, to 45. The sphere's plasmon needs ε₁ near −3.5 and a small ε₂.", "From 2.57 eV to 3.52 eV, ε₁ is negative for one polarisation and positive for another, and that is the widest of several such stretches. But to count as hyperbolic it has to be larger in size than ε₂ in both, and no such range is 0.05 eV wide. Within that stretch it comes nearest at 3.16 eV, where ε is 4.1 + 10i across c and −3.0 + 11i along c."]}, "run_times": {"this_property": ["r²SCAN single point with independent-particle optics (4 atoms, 3,150 k-points, 1,575-point k-mesh for the optics, 71 bands, k·p interpolation between the k-points, spin-polarised): 1.8 min on 4 vCPUs (Intel Xeon)."]}}